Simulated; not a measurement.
{"formula": "Na6CuF8", "space_group": "I4/mmm", "property": "refractive index and optical absorption", "method": {"name": "r²SCAN by independent particles, moved to HSE06's gap, without excitons, local fields, phonons or spin–orbit coupling", "program": "dft", "known_error": "We have no test on magnets, and in our tests on 54 other crystals with direct gaps over 1.2 eV, it missed the refractive index measured below the gap by 3% on average."}, "notes": ["The onsets share the error of HSE06's gap. In our tests on 44 magnetic insulators of 3d metals, HSE06 missed the measured gap, mostly an edge of absorption, by 0.7 eV on average, and was usually too wide.", "Coordinates of k are in the reciprocal axes of the conventional cell.", "The remaining notes are on the crystal's structure and ground state.", "r²SCAN can choose the wrong magnetic order, or give one to a crystal that really has none."], "caution": "Some of these results are doubtful; see the notes after them.", "structure": {"cell": {"a": 6.439, "c": 9.248}, "sites": [["Na", "4c", 0, 0.5, 0], ["Na", "8f", 0.25, 0.25, 0.25], ["Cu", "2a", 0, 0, 0], ["F", "4d", 0, 0.5, 0.25], ["F", "4e", 0, 0, 0.243], ["F", "8h", 0.213, 0.213, 0]], "relaxed_in": "r²SCAN", "starting_structure": "a calculated one, made by putting other elements into a structure from the Materials Project or the Crystallography Open Database and relaxing it with the learned potential PET-OMat"}, "values": {"refractive_index_at_long_wavelengths": 1.33, "electronic_permittivity": 1.77, "refractive_index_at_589_nm": 1.34, "refractive_index_at_589_nm_by_polarisation": {"across c": 1.34, "along c": 1.33}, "birefringence_at_long_wavelengths": 0.015, "birefringence_at_589_nm": 0.016, "abbe_number": 96, "onset_of_direct_absorption_at_1_per_μm_eV": 4.54, "onset_above_band_gap_eV": 0.05, "onset_of_direct_absorption_at_10_per_μm_eV": 8.17, "direct_absorption_at_589_nm_per_μm": 0, "efficiency_of_an_ideal_solar_cell_0.5_μm_thick_by_direct_absorption_percent": 0.0}, "ground_state": {"method": "r²SCAN", "program": "dft", "energy_above_hull_meV_per_atom": 14, "magnetic_order": "ferromagnetic", "kind_of_order_is_decided_in_this_method": false}, "notes_on_the_results": {"notes": ["Every transition is moved up by 3.31 eV, which makes the least direct gap 4.54 eV, as in HSE06. The band gap in HSE06 is 4.49 eV, and without phonons nothing is absorbed between the two.", "The transition across r²SCAN's least direct gap, at the zone-boundary point k = (0.5, 0.5, 0.5), is weak: its Kane energy 2|p|²/m is 0.01 eV, as a mean over polarisations (0.00 across c and 0.04 along c). No transition at that point up to 3.0 eV higher has a mean Kane energy of 1 eV.", "The polarisations' onsets lie close together: their spread, from where one reaches 1 per μm to where all do, is 0.02 eV.", "Up to 12 eV, the mean ε₂, smoothed by 0.1 eV, has peaks of 0.14 at 7.4 eV, 0.60 at 8.4 eV and 1.3 at 9.3 eV.", "The shift exceeds the gap that it corrects, so the strength of the absorption near the edge is uncertain. Where that absorption is strong, the index is uncertain too, even at long wavelengths. In a magnet one shift for all transitions is crude, and those within an ion's own shell, which colour many such crystals, are missing.", "The remaining notes are on the crystal's structure and ground state.", "The crystal's relaxation began in space group Fm-3m with 15 atoms in the primitive cell, and didn't keep that symmetry.", "The magnetic order is undecided, since the lowest states are too close to rank with confidence.", "Without a U, the gap in r²SCAN of a compound with moments on an open d shell can be several times too narrow."]}, "run_times": {"this_property": ["HSE06 single point with band energies (15 atoms, 75 k-points, bands at 5 k-points, spin-polarised): 44 s on 16 vCPUs (Intel Xeon).", "r²SCAN single point with independent-particle optics (15 atoms, 200 k-points, 100-point k-mesh for the optics, 108 bands, k·p interpolation between the k-points, spin-polarised): 85 s on 4 vCPUs (Intel Xeon).", "r²SCAN single point with independent-particle optics (15 atoms, 200 k-points, 1 k-point for the optics, 20 empty bands, spin-polarised): 59 s on 4 vCPUs (Intel Xeon).", "Together these used 21 vCPU-minutes."]}}